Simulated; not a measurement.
{"formula": "BaCu2Ge", "space_group": "Pmmn", "property": "plasma frequency and Fermi velocity", "method": {"name": "r²SCAN", "program": "The DFT code and BoltzTraP2 26.3.1", "known_error": "In our tests on 28 metals, its plasma frequencies missed the measured ones by 13% in the median and were mostly too high, most of all in the magnets Fe and FeSn, at 1.7 and 2.6 times the measured."}, "notes": ["BoltzTraP2 interpolated the bands from 3680 irreducible k-points. The sums over the Fermi surface are at 300 K, without spin–orbit coupling. The plasma frequency is Drude's, unscreened. All electrons are taken to have one mean free path λ, which isn't calculated. Correlations that make electrons heavier are left out."], "values": {"plasma_frequency_eV": 3.02, "rms_fermi_velocity_1e5_m_per_s": 5.4, "resistivity_times_mean_free_path_1e-16_ohm_m2": 33.7, "lowest_plasma_frequency_eV": 1.67, "highest_plasma_frequency_eV": 3.99, "resistivity_times_mean_free_path_along_best_axis_1e-16_ohm_m2": 21.9, "resistivity_times_mean_free_path_along_worst_axis_1e-16_ohm_m2": 75.1}, "structure": {"origin_choice": 2, "cell": {"a": 4.26, "b": 6.664, "c": 6.137}, "sites": [["Ba", "2a", 0.25, 0.25, 0.1061], ["Cu", "4e", 0.25, 0.0599, 0.5732], ["Ge", "2b", 0.25, 0.75, 0.3329]], "relaxed_in": "r²SCAN", "starting_structure": "a calculated one from the Alexandria database"}, "ground_state": {"method": "r²SCAN", "program": "dft", "energy_above_hull_meV_per_atom": 60, "magnetic_order": "none"}, "notes_on_the_results": {"notes": ["The plasma frequency is 3.99 eV along a, 2.95 along b and 1.67 along c, with a root mean square of 3.02. On their own k-mesh, these sums have 0.26 states per eV and atom at the Fermi level.", "The resistivity times λ is 21.9 × 10⁻¹⁶ Ω m² along a, 33.3 along b and 75.1 along c, with a harmonic mean of 33.7."]}, "run_times": {"this_property": ["r²SCAN single point with band energies (8 atoms, 240 k-points, bands at 81 k-points): 25 s on 4 vCPUs (AMD EPYC).", "r²SCAN single point with band energies, 10 runs (8 atoms, 240 k-points): from 11 s (bands at 210 k-points) to 26 s (bands at 1,226 k-points) on 16 vCPUs (AMD EPYC), summing to 3.0 min.", "BoltzTraP2, band interpolation and Boltzmann transport, 4 runs (8 atoms): from 4 s (4 bands, 81 irreducible k-points) to 14 s (6 bands, 1,320 irreducible k-points) on 4 vCPUs (AMD EPYC), summing to 26 s.", "BoltzTraP2, band interpolation and Boltzmann transport (8 atoms, 6 bands, 3,680 irreducible k-points): 80 s on 32 vCPUs (AMD EPYC).", "Together these used 94 vCPU-minutes."]}}